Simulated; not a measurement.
{"material": "amorphous B₅₂H₂₇N₁₅C₆ at 1.741 g/cm³", "family": "covalent amorphous films", "design": {"base": "B", "second": "H", "second_percent": 27, "third": "N", "third_percent": 15, "fourth": "C", "fourth_percent": 6, "packing": 70}, "nominal_atomic_percent": {"B": 52.0, "C": 6.0, "H": 27.0, "N": 15.0}, "method": "One cell of this glass, which learned potentials quenched from the melt and DFT then relaxed. One cell's values scatter about the glass's. Springs hindered gas molecules from forming while it was hot, and where there is Si they also hinder any O from bonding to C or H. The density is an input. So fast a quench leaves far more dangling bonds than a real film has, and the composition may really crystallise or unmix. VASP then calculated the cells in r²SCAN+rVV10 at one k-point, without spin. A cell counts as relaxed if no force is over 0.15 eV/Å. A learned potential proposes how the ions follow a strain or a field, and directions in which it slides are pinned. That can leave one cell's modulus a fifth too high. The moduli are Voigt's averages, an upper bound. Neighbours are counted within 0.4 Å of the sum of their covalent radii but not across four-membered rings, and their means are over the atoms other than hydrogen. The mean bond length averages each kind of bond's median, and leaves out bonds to hydrogen. The formation energy is from the elements' crystals and molecules, whose runs had their own cutoff and k-meshes, with no correction. The electrons' responses are plain r²SCAN's. The spectrum is of independent electrons on a finer mesh, with the empty bands raised by HSE06's shift. The index is at 633 nm, from ε∞ in a finite field, with that spectrum's dispersion. A defect's absorption can pull a cell's index below √ε∞.", "check_against_measurements": {"summary": "Against measurements on deposited films, at their measured densities, this method's mean error, and its root-mean-square error in a change, were: Young's modulus 15% high and 31% (9 cases, and 4 with no value); index 31% high and 76% (10 cases, and 7 with no value); dielectric constant κ 4% low and 23% (13 cases, and 1 with no value). Over amorphous materials of all sorts, they were 1% high and 2% for 50 bond lengths, and 1% high and 13% for 53 coordination numbers. The index did no better than predicting no change. No formation energy or thermal conductivity was compared.", "properties": {"Young's modulus": {"bar": "missed, with an error in a change of 31%, against a bar of 22% and 143% for predicting no change", "least_change_taken_as_resolved": "37%"}, "dielectric constant κ": {"bar": "missed, with an error in a change of 23%, against a bar of 15% and 40% for predicting no change", "least_change_taken_as_resolved": "27%"}, "mean bond length": {"bar": "missed, with an error in a change of 2.7% among films, against a bar of 2% and 22% for predicting no change", "least_change_taken_as_resolved": "4%"}, "mean coordination number": {"bar": "missed, with an error in a change of 13% (15% among films), against a bar of 10% and 69% for predicting no change", "least_change_taken_as_resolved": "17%"}}, "failed": {"refractive index": "an error in a change of 76%, against a bar of 3.5% and 18% for predicting no change"}}, "atoms_in_the_cell": {"B": 63, "C": 7, "H": 33, "N": 18}, "density_g_per_cm3": 1.741, "youngs_modulus_gpa": 112.507, "mean_coordination": 4.557, "mean_bond_length_angstrom": 1.685, "formation_energy_ev_per_atom": -0.259, "pressure_gpa": 0.392, "static_dielectric_constant": 5.582, "refractive_index": 2.3, "bulk_modulus_gpa": 72.422, "shear_modulus_gpa": 45.326, "electronic_dielectric_constant": 4.479, "hse06_gap_between_levels_at_gamma_ev": 2.144, "failures": [], "structure_from_the_learned_potential": {"cubic_cell_side_angstrom": 10.006, "positions_angstrom": {"B": [[8.964, 5.254, 0.582], [6.172, 8.226, 5.981], [6.96, 3.194, 5.303], [0.046, 7.447, 7.955], [3.106, 5.655, 4.556], [6.11, 0.647, 2.364], [1.778, 7.748, 0.458], [8.69, 7.982, 8.79], [7.492, 4.241, 0.267], [0.589, 9.023, 4.315], [4.393, 4.347, 0.376], [8.691, 8.209, 0.639], [0.35, 8.416, 9.463], [1.467, 6.817, 8.967], [3.848, 2.49, 2.626], [7.548, 2.541, 0.052], [5.215, 2.451, 8.29], [6.234, 1.703, 3.792], [3.845, 2.922, 9.179], [1.411, 4.142, 5.799], [7.782, 6.868, 9.686], [1.013, 6.825, 1.935], [2.082, 4.061, 1.496], [6.26, 4.794, 1.412], [4.964, 4.166, 8.657], [5.419, 7.685, 8.613], [0.323, 5.685, 7.925], [0.662, 5.024, 1.33], [1.267, 1.679, 5.023], [6.102, 1.772, 0.985], [3.829, 9.965, 9.53], [4.767, 9.707, 4.48], [9.195, 0.879, 5.343], [7.441, 1.711, 2.439], [5.997, 5.115, 9.677], [3.283, 8.112, 7.893], [8.686, 6.381, 8.011], [3.136, 0.888, 3.563], [3.184, 3.127, 4.332], [3.721, 6.102, 1.976], [4.762, 1.107, 3.331], [3.334, 8.001, 5.479], [6.41, 1.604, 9.212], [2.216, 6.233, 6.744], [1.871, 6.001, 0.48], [4.106, 7.568, 3.182], [8.139, 6.61, 1.493], [5.25, 3.384, 1.811], [0.529, 5.288, 9.649], [4.745, 1.401, 9.678], [4.96, 3.123, 3.657], [5.706, 6.988, 1.142], [6.664, 3.494, 8.713], [9.341, 7.618, 2.408], [4.043, 2.604, 0.815], [9.134, 4.885, 8.841], [8.223, 8.57, 4.629], [9.457, 5.781, 2.261], [9.288, 2.562, 5.742], [6.885, 0.444, 5.49], [6.941, 3.214, 1.528], [3.479, 8.302, 0.485], [0.409, 8.418, 1.238]], "C": [[6.68, 6.199, 2.053], [2.642, 2.624, 1.661], [4.346, 7.562, 1.606], [5.774, 4.073, 4.721], [3.111, 5.122, 0.966], [6.168, 6.757, 9.636], [2.398, 2.831, 8.578]], "H": [[2.759, 0.213, 9.053], [0.836, 8.357, 5.306], [8.032, 6.256, 7.028], [3.746, 9.708, 6.654], [7.261, 3.695, 7.725], [4.552, 4.842, 7.764], [6.961, 0.676, 8.706], [1.971, 1.776, 1.579], [8.653, 2.105, 10.006], [0.684, 9.484, 1.683], [1.688, 6.89, 2.896], [1.981, 3.818, 8.415], [7.641, 3.046, 2.582], [0.398, 8.012, 6.978], [8.102, 8.858, 8.246], [3.471, 9.618, 0.756], [6.577, 6.326, 3.122], [8.041, 9.191, 0.799], [0.64, 9.515, 9.099], [1.476, 8.89, 3.533], [2.431, 2.347, 7.602], [7.362, 6.693, 5.049], [8.52, 4.54, 5.813], [6.08, 4.979, 4.208], [8.557, 1.313, 2.383], [6.433, 6.747, 7.237], [5.064, 2.124, 7.155], [9.229, 5.219, 3.288], [2.52, 0.105, 2.954], [6.481, 9.523, 2.327], [5.147, 4.386, 5.564], [1.694, 2.266, 9.187], [9.038, 3.791, 8.418]], "N": [[3.979, 8.495, 4.278], [8.171, 9.877, 5.347], [2.542, 6.891, 7.96], [2.602, 1.817, 4.539], [5.724, 9.588, 5.531], [7.151, 7.677, 5.069], [5.837, 7.569, 7.215], [3.286, 8.811, 6.666], [4.168, 8.48, 9.039], [2.899, 6.636, 5.559], [9.262, 8.367, 3.674], [0.693, 2.885, 5.679], [8.273, 3.569, 5.697], [3.814, 6.144, 3.405], [6.677, 1.808, 5.165], [2.579, 4.309, 4.843], [1.17, 5.225, 6.75], [0.451, 0.517, 4.836]]}}, "structure_relaxed_by_dft": {"cubic_cell_side_angstrom": 10.006, "positions_angstrom": {"B": [[8.856, 5.25, 0.597], [6.16, 8.219, 6.004], [6.944, 3.192, 5.346], [0.045, 7.44, 7.973], [3.113, 5.661, 4.538], [6.083, 0.622, 2.433], [1.789, 7.766, 0.419], [8.706, 7.973, 8.851], [7.493, 4.207, 0.385], [0.327, 9.308, 4.019], [4.406, 4.347, 0.432], [8.685, 8.234, 0.706], [0.393, 8.437, 9.416], [1.49, 6.851, 8.933], [3.783, 2.483, 2.62], [7.549, 2.525, 0.087], [5.216, 2.433, 8.312], [6.172, 1.763, 3.845], [3.832, 2.86, 9.196], [1.404, 4.154, 5.791], [7.81, 6.853, 9.761], [0.998, 6.833, 1.899], [2.076, 4.043, 1.486], [6.258, 4.79, 1.474], [5.001, 4.148, 8.704], [5.427, 7.642, 8.629], [0.333, 5.678, 7.911], [0.673, 5.054, 1.337], [1.288, 1.702, 5.046], [6.074, 1.734, 1.008], [3.827, 9.944, 9.499], [4.756, 9.721, 4.507], [9.165, 0.892, 5.332], [7.395, 1.637, 2.359], [5.978, 5.101, 9.75], [3.299, 8.094, 7.876], [8.686, 6.327, 8.092], [3.171, 0.899, 3.656], [3.194, 3.122, 4.395], [3.755, 6.121, 1.975], [4.739, 1.162, 3.336], [3.356, 8.005, 5.482], [6.433, 1.58, 9.244], [2.211, 6.243, 6.717], [1.874, 6.013, 0.468], [4.128, 7.568, 3.17], [8.104, 6.607, 1.526], [5.183, 3.367, 1.856], [0.589, 5.305, 9.618], [4.747, 1.371, 9.666], [4.899, 3.114, 3.688], [5.698, 7.0, 1.176], [6.667, 3.435, 8.775], [9.349, 7.594, 2.315], [4.04, 2.613, 0.836], [9.225, 4.813, 8.854], [8.213, 8.582, 4.682], [9.46, 5.759, 2.25], [9.273, 2.569, 5.724], [6.881, 0.441, 5.527], [6.899, 3.204, 1.609], [3.467, 8.307, 0.467], [0.422, 8.43, 1.209]], "C": [[6.661, 6.212, 2.111], [2.594, 2.592, 1.647], [4.353, 7.601, 1.608], [5.763, 4.056, 4.74], [3.12, 5.136, 0.998], [6.18, 6.743, 9.674], [2.379, 2.818, 8.597]], "H": [[2.765, 0.196, 8.992], [1.388, 8.436, 3.673], [7.972, 6.196, 7.147], [3.718, 9.727, 6.665], [7.318, 3.662, 7.828], [4.589, 4.827, 7.81], [6.952, 0.638, 8.723], [1.934, 1.734, 1.534], [8.664, 2.108, 0.066], [0.677, 9.506, 1.696], [1.666, 6.899, 2.884], [1.95, 3.825, 8.567], [7.629, 2.986, 2.645], [0.356, 8.007, 6.966], [8.09, 8.825, 8.293], [3.464, 9.633, 0.742], [6.522, 6.372, 3.174], [8.038, 9.221, 0.863], [0.645, 9.547, 9.054], [1.656, 9.18, 3.461], [2.397, 2.457, 7.565], [7.338, 6.691, 5.009], [8.505, 4.537, 5.902], [6.073, 4.95, 4.201], [8.508, 1.233, 2.262], [6.434, 6.711, 7.227], [5.059, 2.11, 7.175], [9.229, 5.242, 3.308], [2.558, 0.13, 2.991], [6.447, 9.491, 2.48], [5.134, 4.373, 5.585], [1.685, 2.179, 9.148], [9.14, 3.689, 8.505]], "N": [[3.982, 8.504, 4.266], [8.177, 9.886, 5.368], [2.586, 6.86, 7.934], [2.629, 1.799, 4.636], [5.722, 9.595, 5.568], [7.177, 7.686, 5.093], [5.821, 7.525, 7.214], [3.258, 8.826, 6.656], [4.187, 8.453, 9.022], [2.85, 6.664, 5.514], [9.287, 8.406, 3.686], [0.681, 2.868, 5.667], [8.257, 3.565, 5.753], [3.861, 6.141, 3.405], [6.668, 1.803, 5.178], [2.569, 4.319, 4.837], [1.161, 5.23, 6.728], [0.447, 0.498, 4.77]]}}, "run_times": ["melt and quenches on learned NEPs in LAMMPS, and an anneal on PET-MAD-S 1.6, 6 runs (121 to 124 atoms): 5,543 to 7,809 s each on 4 vCPUs (AMD EPYC).", "r²SCAN+rVV10 relaxation in VASP, 5 runs (121 to 124 atoms): 661 to 3,288 s each on 16 vCPUs (AMD EPYC, Intel Xeon).", "r²SCAN response to a field in VASP, 3 runs (121 to 124 atoms): 1,324 to 2,526 s each on 16 vCPUs (AMD EPYC).", "r²SCAN+rVV10 force constants in VASP, 2 runs (121 to 124 atoms): 498 to 904 s each on 16 vCPUs (AMD EPYC, Intel Xeon).", "r²SCAN+rVV10 elastic constants in VASP, 4 runs (121 to 124 atoms): 1,012 to 2,033 s each on 16 vCPUs (AMD EPYC).", "HSE06 levels in VASP, 3 runs (121 to 124 atoms): 68 to 90 s each on 16 vCPUs (AMD EPYC, Intel Xeon).", "r²SCAN optical spectrum in VASP, 3 runs (121 to 124 atoms): 273 to 725 s each on 16 vCPUs (Intel Xeon).", "r²SCAN+rVV10 force constants in VASP, with no result: 485 s on 16 vCPUs (AMD EPYC).", "r²SCAN+rVV10 elastic constants in VASP, with no result: 399 s on 16 vCPUs (AMD EPYC)."]}